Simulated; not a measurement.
{"formula": "Ta3AlC2", "space_group": "P6_3/mmc", "property": "surface energy and work function", "of": {"face": "(0 0 0 1)", "terminations": ["Al, with Ta at 2.22 Å beneath it as cut", "Ta, with C at 1.27 Å beneath it as cut"]}, "method": {"name": "r²SCAN on a slab", "program": "dft", "known_error": "In our r²SCAN tests, work functions were 0.2 eV too low on average and up to 0.7 (37 faces of 16 crystals), and five elements' mean surface energies within 21% of measurement; compounds' are untested."}, "notes": ["The surface stress is rough: in our test on one face of a metal, it went from 0.8 to 1.9 N/m with the mesh and the thickness.", "The cut breaks 36.4 Ta–Al (2.85 Å) bonds per nm², for the two new faces together.", "The slab's two sides differ, so its energy and stress are their means, and any pair of numbers is in the order of the terminations.", "The slab is bare and stoichiometric. A learned potential (PET-OMat) chose its cut and starting positions, from which r²SCAN relaxed it, with its middle held. A reconstruction may have been missed, and no other thickness was tried.", "The values leave out spin–orbit coupling."], "values": {"mean_surface_energy_J_per_m2": 2.62, "work_function_eV": [4.18, 4.99], "mean_tensile_surface_stress_averaged_over_directions_N_per_m": 1.3, "outer_atoms_move_out_from_slab_middle_A": [{"Al": 0.0}, {"Ta": -0.06}]}, "structure": {"cell": {"a": 3.087, "c": 19.203}, "sites": [["Ta", "2a", 0, 0, 0], ["Ta", "4f", "1/3", "2/3", 0.1342], ["Al", "2b", 0, 0, 0.25], ["C", "4f", "1/3", "2/3", 0.5682]], "relaxed_in": "r²SCAN", "starting_structure": "a measured one from the Crystallography Open Database", "slab": {"atoms": 12, "thickness_A": 19.2, "surface_cell": {"a": 3.09, "b": 3.09, "gamma": 120.0}}}, "ground_state": {"method": "r²SCAN", "program": "dft", "energy_above_hull_meV_per_atom": 0, "magnetic_order": "none"}, "run_times": {"this_property": ["The learned potential PET-OMat, screening and relaxations of candidate slabs, 4 runs: from 44 s (at most 112 atoms, 1 face) to 3.1 min (at most 112 atoms, 13 faces) on 16 vCPUs (AMD EPYC), summing to 6.4 min.", "r²SCAN relaxation in a fixed cell, 4 runs (cell with vacuum): from 15 s (12 atoms, 144 k-points, 4 steps) to 13 min (48 atoms, 24 k-points, 6 steps) on 16 vCPUs, summing to 30 min.", "r²SCAN single point, 2 runs (12 atoms): 22 s (1,296 k-points) and 28 s (324 k-points, cell with vacuum) on 4 vCPUs (Intel Xeon).", "r²SCAN single point, 5 runs: from 20 s (12 atoms, 1,350 k-points) to 2.3 min (48 atoms, 54 k-points, cell with vacuum) on 16 vCPUs (AMD EPYC), summing to 6.2 min.", "Together these used 11 vCPU-hours.", "These runs were for 4 cuts of its faces together."]}}